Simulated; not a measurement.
{"formula": "Sc8RuCu2", "space_group": "C2/m", "property": "Mössbauer parameters", "of": {"nucleus": "99Ru"}, "method": {"name": "r²SCAN", "program": "dft", "known_error": "In our tests its isomer shifts missed 11 measured ones by 0.06 mm/s on average, of a range of 1.9."}, "notes": ["The parameters are for atoms at rest. Velocities are for the γ ray of 89.4 keV. The coupling is eQVzz, for the excited level's tabulated quadrupole moment Q of +231 mb (Stone, IAEA, INDC(NDS)-0833, 2021).", "The isomer shift is against Ru metal, from the density at the nucleus by a straight line that is fitted to the measured shifts of 11 sites. Four of those are complex ions, which we calculated in salts of our own choice. We haven't compared this nucleus's calculated couplings with measured ones."], "values": {"sites": {"Ru": {"isomer_shift_mm_per_s": 0.19, "quadrupole_coupling_mm_per_s": 0.53, "Vzz_1e21_V_per_m2": 6.83, "asymmetry": 0.69, "Vzz_axis": "at 27° to its shortest bond (to Sc)"}}}, "structure": {"cell": {"a": 15.824, "b": 4.756, "c": 6.267, "beta": 109.43}, "sites": [["Sc", "4i", 0.0955, 0, 0.4428], ["Sc", "4i", 0.1684, 0, 0.9721], ["Sc", "4i", 0.3068, 0, 0.6963], ["Sc", "4i", 0.4695, 0, 0.2056], ["Ru", "2a", 0, 0, 0], ["Cu", "4i", 0.3187, 0, 0.2975]], "relaxed_in": "r²SCAN", "starting_structure": "a calculated one from the Open Quantum Materials Database"}, "ground_state": {"method": "r²SCAN", "program": "dft", "energy_above_hull_meV_per_atom": 0, "magnetic_order": "none"}, "notes_on_the_results": {"notes": ["By Löwdin's projections, Ru's d orbitals hold 7.60 electrons, and dxy + dx²−y² − (dxz + dyz)/2 − dz² is +0.01, with z along the axis of Vzz. These counts move charge from anions to cations, so they compare only between sites with like neighbours, and to about 0.03 electron. A positive imbalance makes Vzz more positive, but uneven p orbitals, which aren't counted, often outweigh it."]}, "run_times": {"this_property": ["r²SCAN single point with electric field gradients, 2 runs (11 atoms): 15 s (432 k-points) and 30 s (960 k-points) on 16 vCPUs (AMD EPYC).", "r²SCAN single point (11 atoms, 432 k-points): 22 s on 16 vCPUs (AMD EPYC).", "Together these used 18 vCPU-minutes."]}}